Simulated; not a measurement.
{"subject": "Segregation of Ru in place of Mo to the (114)[1-10] symmetric tilt boundary of MoSi2 (C11b)", "series": ["Guests in place of Mo at the (114)[1-10] symmetric tilt boundary of MoSi2 (C11b), in which the guest changes", "Ru in place of Mo at the grain boundaries of MoSi2 (C11b), in which the boundary changes"], "method": "Plane-wave PAW r²SCAN, at a cutoff of 450 eV, with no spin–orbit coupling, zero-point energy or entropy. The periodic cell has 144 sites and one guest for every 0.81 nm² of the boundary, 9.1 Å from its images. Its size is fixed, and its second boundary, whose atoms are held, is 12.0 Å away. The learned potential PET-MAD proposed forms at the boundary from 38 starts. r²SCAN relaxed 5 of those forms, mostly the likeliest to be lowest. The perfect crystal, in a cell of 81 sites, was searched likewise. Throughout, the perfect crystal included, the guest replaces one Mo atom. It may prefer another sort of site, which isn't compared here. A guest beside a vacancy wasn't tried, and a large one may lie lower there. Relaxations ran to 0.015 eV/Å, looser than the program's default, on 4 k-points with a Gaussian smearing of 0.25 eV. Each energy is a single point on 29 k-points, at a smearing of 0.15 eV, with a search for lower electronic states, extrapolated to no smearing. In those the program solves a few k-points and interpolates to the rest, which isn't its default, and the search's trials take a coarser mesh. The other cells' meshes are about as dense. The other methods are such single points on r²SCAN's lowest structures, scaled to their own volume of MoSi2: PBEsol (360 eV, lengths × 0.9978) and RPBE (360 eV, lengths × 1.0101). Neighbours are an element's atoms up to 1.25 times as far as its nearest. A segregation energy is a form's energy less that of the guest's lowest form in the perfect crystal, so a negative one means that the boundary binds it. The perfect crystal's lowest form was also relaxed in r²SCAN in a cell of 432 sites. That changes its lowest energy by -0.11 eV in r²SCAN, -0.09 eV in PBEsol and -0.08 eV in RPBE, and the segregation energies count from there. Whether the guest would dissolve or precipitate isn't tested.", "known_errors": "In our tests on 6 cases in conducting compounds, twice the area moved the lowest segregation energy by 0.03 eV on average (3% of the mean size, and at most 0.05 eV), and the change in the work of separation by 0.02 eV on average (2% of the mean size, and at most 0.03 eV). Harder searches on other potentials found a form over 0.05 eV lower, in the bulk or at the boundary, in 1 of 20 random cases, and on the faces in 1 of 20. The wider cells were of NiAl, RuAl and TiN, the searches were in those, ZrN and TaN, and neither had a silicide or an antisite. In MoSi2 and WSi2 a defect's energy can converge slowly with the cell's size. So a weak binding's sign may differ at a lower coverage. ", "lab_check": "Too few measurements could be compared to pass or fail our segregation energies in conducting compounds. Against the only one, a loosely measured free energy in NiAl, r²SCAN bound the guest too strongly, by 438% of the measured size.", "clean_boundary": {"method": "r²SCAN", "crystal": "C11b", "disorientation_deg": 81.73, "energy_J_m2": 1.927, "excess_volume_A": 0.18, "work_of_separation_J_m2": 3.55, "roomiest_hole_radius_A": 2.0, "roomiest_hole_radius_in_the_bulk_A": 1.73, "repeat_in_coincidence_cells": 1, "found_by": "A search of 1,201 trials on interatomic potentials, ranked by the learned PET-MAD, varied the grains' slide, the boundary's number of atoms and its repeat, at the crystal's composition. r²SCAN relaxed the lowest candidates, and this is the lowest of those that ended soundly, or the simplest that ties with it."}, "in_the_perfect_crystal": [{"form": "in place of Mo", "r²SCAN": {"site_without_the_guest": {"neighbours": "10 Si at a mean 2.60 Å and 4 Mo at a mean 3.20 Å", "Voronoi_volume_A3": 13.3}, "guest_to_neighbours_A": {"Si": [2.62, 2.62, 2.62, 2.62, 2.62, 2.62, 2.62, 2.62, 2.63, 2.63], "Mo": [3.18, 3.18, 3.18, 3.18]}, "guest_Voronoi_volume_A3": 13.5, "largest_move_of_the_host_A": 0.02, "guest_Bader_charge_e": -0.7, "guest_Hirshfeld_moment_muB": 0.0}, "PBEsol": {"guest_Hirshfeld_moment_muB": 0.0}, "RPBE": {"guest_Hirshfeld_moment_muB": 0.0}}], "at_the_boundary": [{"form": "in place of Mo, 1.1 Å from the plane (the roomiest site)", "such_places_per_nm2": 3.69, "r²SCAN": {"site_without_the_guest": {"neighbours": "8 Si at a mean 2.57 Å and 5 Mo at a mean 3.27 Å", "Voronoi_volume_A3": 14.4}, "guest_to_neighbours_A": {"Si": [2.42, 2.43, 2.46, 2.46, 2.52, 2.55, 2.58, 2.79], "Mo": [3.06, 3.17, 3.18, 3.38]}, "guest_Voronoi_volume_A3": 13.8, "largest_move_of_the_host_A": 0.18, "guest_Bader_charge_e": -0.88, "guest_Hirshfeld_moment_muB": 0.0, "segregation_energy_eV": -1.07}, "PBEsol": {"guest_Hirshfeld_moment_muB": 0.0}, "RPBE": {"guest_Hirshfeld_moment_muB": 0.0}}, {"form": "in place of Mo, 2.1 Å from the plane", "such_places_per_nm2": 3.69, "r²SCAN": {"site_without_the_guest": {"neighbours": "9 Si at a mean 2.60 Å and 5 Mo at a mean 3.22 Å", "Voronoi_volume_A3": 14.0}, "guest_to_neighbours_A": {"Si": [2.45, 2.5, 2.51, 2.54, 2.56, 2.56, 2.58, 2.62, 2.81], "Mo": [3.02, 3.13, 3.21, 3.4, 3.68]}, "guest_Voronoi_volume_A3": 13.6, "largest_move_of_the_host_A": 0.14, "guest_Bader_charge_e": -0.81, "guest_Hirshfeld_moment_muB": 0.0, "segregation_energy_eV": -0.6}}, {"form": "in place of Mo, 2.6 Å from the plane", "such_places_per_nm2": 3.69, "r²SCAN": {"site_without_the_guest": {"neighbours": "10 Si at a mean 2.64 Å and 4 Mo at a mean 3.21 Å", "Voronoi_volume_A3": 13.9}, "guest_to_neighbours_A": {"Si": [2.51, 2.55, 2.57, 2.58, 2.61, 2.61, 2.62, 2.62, 2.63], "Mo": [3.12, 3.13, 3.18, 3.25]}, "guest_Voronoi_volume_A3": 14.0, "largest_move_of_the_host_A": 0.16, "guest_Bader_charge_e": -0.67, "guest_Hirshfeld_moment_muB": 0.0, "segregation_energy_eV": -0.54}}, {"form": "in place of Mo, 0.5 Å from the plane", "such_places_per_nm2": 3.69, "r²SCAN": {"site_without_the_guest": {"neighbours": "10 Si at a mean 2.65 Å and 4 Mo at a mean 3.29 Å", "Voronoi_volume_A3": 14.2}, "guest_to_neighbours_A": {"Si": [2.45, 2.49, 2.53, 2.54, 2.56, 2.59, 2.67, 2.76, 2.77, 2.83], "Mo": [3.11, 3.16, 3.39, 3.85]}, "guest_Voronoi_volume_A3": 13.8, "largest_move_of_the_host_A": 0.17, "guest_Bader_charge_e": -0.71, "guest_Hirshfeld_moment_muB": 0.0, "segregation_energy_eV": -0.44}}, {"form": "in place of Mo, 3.5 Å from the plane (the tightest site)", "such_places_per_nm2": 3.69, "r²SCAN": {"site_without_the_guest": {"neighbours": "10 Si at a mean 2.61 Å and 4 Mo at a mean 3.20 Å", "Voronoi_volume_A3": 13.4}, "guest_to_neighbours_A": {"Si": [2.58, 2.58, 2.59, 2.6, 2.62, 2.62, 2.63, 2.63, 2.66, 2.91], "Mo": [3.14, 3.15, 3.15, 3.2]}, "guest_Voronoi_volume_A3": 13.7, "largest_move_of_the_host_A": 0.15, "guest_Bader_charge_e": -0.65, "guest_Hirshfeld_moment_muB": 0.0, "segregation_energy_eV": -0.18}}], "lowest_form": {"segregation_energy_eV": {"r²SCAN": -1.07, "PBEsol": -1.02, "RPBE": -1.0}, "agreement": "The methods agree on the sign. In r²SCAN, PBEsol and RPBE the boundary binds the guest. They span 0.07 eV, or 7% of the largest."}, "cohesion": {"method": "The cell is parted at the weakest cut that was found for the clean boundary (others may be as weak) by 13 Å of vacuum, with a dipole correction, and relaxed. The change in the work of separation is the guest's energy on the faces less that in its lowest form at the boundary (Rice and Wang's measure), so a positive one strengthens it and a negative one embrittles it. This is ideal brittle parting, with no plasticity, and it matters only as far as the guest gathers there. r²SCAN relaxed 1 of the potential's forms on the faces.", "lab_check": "Too few measurements could be compared to pass or fail our changes to cohesion in conducting compounds. r²SCAN had the right sign for 0 of 2 guests that mechanical tests find to strengthen NiAl's boundaries, or for 2 of 2 with the guest left where the cut finds it. No other compound was checked.", "doubts": ["Some of these results are doubtful; see the notes after them."], "with_the_guest_in_its_lowest_form_on_or_just_under_either_face": {"form": "in place of Mo, 0.6 Å beneath the outermost plane of a face that ends in Mo and Si, though open to the vacuum", "r²SCAN": {"site_without_the_guest": {"neighbours": "6 Si at a mean 2.51 Å and 2 Mo at a mean 3.18 Å"}, "guest_to_neighbours_A": {"Si": [2.36, 2.37, 2.39, 2.43, 2.45, 2.46], "Mo": [3.14, 3.14]}, "largest_move_of_the_host_A": 0.17, "guest_Bader_charge_e": -1.11, "guest_Hirshfeld_moment_muB": 0.08, "change_in_work_function_eV": 0.24, "segregation_energy_eV": -1.73}, "PBEsol": {"guest_Hirshfeld_moment_muB": 0.0}, "RPBE": {"guest_Hirshfeld_moment_muB": 0.0}, "change_in_work_of_separation_eV_per_guest": {"r²SCAN": -0.66, "PBEsol": -0.66, "RPBE": -0.67}, "at_this_coverage": {"r²SCAN": {"J_m2": -0.13, "percent_of_the_clean_work": -3.7}}, "agreement": "The methods agree on the sign. In r²SCAN, PBEsol and RPBE it lowers the work of separation of the boundary. They span 0.01 eV, or 1% of the largest."}, "with_the_guest_left_where_that_cut_finds_it": "the same form", "notes_on_the_results": {"doubts": ["In r²SCAN, on the faces, the cell without the guest is magnetic, which may be an artefact.", "So its faces are metastable, and the value of a guest that disturbs them is unsure by up to about 0.4 eV."]}}, "structure": {"about": "The lowest form at the boundary, relaxed in r²SCAN, in Å, from the guest outwards. The boundary is normal to z.", "cell": [[6.792, -5.982, 0.0], [6.792, 5.982, 0.0], [0.0, 0.0, 24.034]], "atoms": "Ru 0.00 0.00 0.00; Si -0.38 2.33 0.57; Si -1.10 -1.60 1.46; Si 2.20 0.81 -0.73; Si -0.08 -0.84 -2.31; Si -0.08 1.72 -1.84; Si -2.33 0.81 -0.64; Si -0.06 -2.54 -0.41; Si 1.51 -0.59 2.27; Mo 2.16 -1.70 -1.33; Mo 1.88 1.87 1.74; Mo -2.35 -1.69 -1.31; Mo -0.61 0.15 3.32; Si -3.00 -0.56 2.29; Mo -2.77 1.94 1.85; Si 2.18 0.03 -3.26; Si -2.35 0.03 -3.25; Si -0.58 2.68 2.93; Si 1.93 -3.49 0.55; Si 3.37 -1.66 1.53; Si 2.21 3.45 -0.40; Si -2.33 3.46 -0.37; Mo -0.09 0.87 -4.26; Si -2.57 -3.46 0.57; Mo 2.17 2.57 -2.77; Mo -0.09 -3.42 -2.77; Mo -2.35 2.57 -2.76; Mo -0.40 -4.06 1.77; Mo -0.11 4.26 -1.30; Mo 4.46 0.07 0.18; Si -0.53 -2.39 3.82; Mo -4.57 0.05 0.18; Si 1.05 4.26 1.45; Si 1.69 1.00 4.28; Si 1.72 -3.29 2.94; Si 2.18 -2.55 -3.73; Si 4.44 -0.83 -2.25; Si -0.10 -1.70 -4.77; Si -0.09 3.45 -3.73; Si -2.35 -2.54 -3.73; Si 4.45 1.72 -1.82; Mo 3.93 0.17 3.35; Si -4.62 -0.82 -2.25; Si -0.09 -5.19 -0.70; Si -4.60 1.71 -1.81; Si -2.80 -3.31 2.93; Si -2.85 1.00 4.29; Mo 1.70 -1.55 4.81; Si 1.72 3.58 3.81; Si -0.57 1.85 5.33; Mo -2.83 -1.55 4.78; Si -0.56 -0.70 5.76; Si 2.17 1.71 -5.23; Si -2.36 1.72 -5.22; Si 3.98 -2.39 3.85; Mo -5.15 0.16 3.33; Mo 2.17 -0.84 -5.74; Mo 4.44 0.87 -4.26; Mo -2.36 -0.84 -5.74; Mo -4.62 0.87 -4.26; Si 6.06 -0.57 2.30; Mo -0.56 4.43 4.80; Si -0.57 -4.98 4.30; Si -0.10 0.03 -6.68; Si 4.43 -1.70 -4.75; Si -0.10 -4.27 -5.23; Si -0.11 2.58 -6.24; Si -4.62 -1.69 -4.76; Si 3.96 1.85 5.33; Si 1.70 -4.13 5.33; Si 1.70 0.16 6.79; Mo 1.70 2.72 6.27; Si 3.97 -0.70 5.78; Mo -0.57 -3.26 6.27; Si -2.82 0.16 6.79; Mo -2.83 2.72 6.28; Si 2.16 -3.40 -6.24; Si 6.70 0.02 -3.25; Si -2.37 -3.40 -6.24; Mo -0.11 -2.54 -7.22; Mo -0.10 5.14 -5.73; Si -5.09 -0.70 5.76; Mo -0.56 1.00 7.75; Si 1.70 -2.41 7.26; Si 4.42 0.03 -6.68; Si 2.16 0.88 -7.73; Si -0.56 3.57 7.26; Si -2.37 0.88 -7.72; Si -4.63 0.03 -6.68; Si -2.82 -2.41 7.25; Mo 2.15 3.44 -7.22; Mo -2.38 3.44 -7.22; Si -0.56 -1.57 8.28; Si 2.11 -1.70 -8.18; Si -2.41 -1.70 -8.17; Mo 3.97 1.00 7.75; Mo -0.07 1.72 -8.67; Si 1.71 1.84 8.75; Si -0.15 -0.79 -9.08; Si 6.23 0.16 6.79; Si -0.15 4.28 -8.17; Si -0.10 -5.10 -7.73; Si 3.97 -1.57 8.29; Mo -5.09 1.00 7.75; Si -2.82 1.84 8.75; Mo 1.71 -0.70 9.25; Si 1.71 4.41 8.28; Mo -2.82 -0.70 9.25; Si -0.56 -4.14 8.75; Mo 4.45 1.72 -8.67; Mo -4.60 1.71 -8.67; Si 4.38 -0.79 -9.08; Si -0.55 2.69 9.75; Si -0.55 0.16 10.19; Si -4.67 -0.79 -9.08; Si -2.21 2.46 -9.75; Si 2.32 2.46 -9.75; Si 0.06 -3.53 -9.75; Mo 1.99 -0.01 -10.24; Si 1.71 -3.29 9.75; Mo -2.54 -0.01 -10.24; Mo -0.55 5.28 9.25; Si -2.81 -3.29 9.75; Si -1.79 -2.41 -10.49; Si 3.97 0.16 10.19; Mo -0.54 -2.41 10.69; Si 0.47 3.57 -10.49; Si 2.74 -2.41 -10.49; Si -5.08 0.16 10.19; Mo 1.73 3.57 10.69; Si -0.33 -0.63 -11.46; Si 1.72 1.06 11.31; Mo 3.99 -2.41 10.70; Si -2.81 1.06 11.31; Si 1.69 -1.60 11.61; Mo -0.57 1.80 -11.84; Si -2.84 -1.60 11.61; Mo 6.51 -0.01 -10.24; Si 4.20 -0.63 -11.46; Si -0.54 -4.92 11.31; Si -0.57 4.38 11.61; Si -4.86 -0.63 -11.46; Mo 3.96 1.80 -11.84; Mo 1.69 -4.18 -11.84"}, "run_times": ["relaxations with the learned potential PET-MAD, which propose the guest's sites, 3 runs (81 to 144 atoms): 60 to 195 s each on 16 vCPUs (AMD EPYC).", "r²SCAN relaxation, 11 runs (81 to 144 atoms): 51 to 983 s each on 8 vCPUs (AMD EPYC, Intel Xeon).", "r²SCAN single point, with a search for lower electronic states, in the DFT code, 4 runs (81 atoms): 231 to 427 s each on 8 vCPUs (AMD EPYC).", "PBEsol stresses of the perfect crystal, for its lattice, in the DFT code (3 atoms): 20 s on 16 vCPUs (AMD EPYC).", "PBEsol single point, with a search for lower electronic states, in the DFT code, 4 runs (81 atoms): 150 to 250 s each on 8 vCPUs (AMD EPYC, Intel Xeon).", "RPBE stresses of the perfect crystal, for its lattice, in the DFT code (3 atoms): 19 s on 16 vCPUs (AMD EPYC).", "RPBE single point, with a search for lower electronic states, in the DFT code, 4 runs (81 atoms): 97 to 257 s each on 8 vCPUs (AMD EPYC, Intel Xeon).", "r²SCAN single point, with a search for lower electronic states, in the DFT code, 5 runs (144 to 432 atoms): 26 to 109 s each on one H100.", "r²SCAN single point, with a search for lower electronic states, in the DFT code, 5 runs (144 atoms): 354 to 988 s each on 16 vCPUs (AMD EPYC, AMD EPYC 9755, Intel Xeon).", "PBEsol single point, with a search for lower electronic states, in the DFT code, 2 runs (144 atoms): 193 to 415 s each on 16 vCPUs (Intel Xeon).", "RPBE single point, with a search for lower electronic states, in the DFT code, 2 runs (144 atoms): 196 to 464 s each on 16 vCPUs (AMD EPYC, Intel Xeon).", "r²SCAN relaxation, in which at least one calculation stopped for want of memory, 2 runs: 1,848 to 2,396 s each on 8 vCPUs (AMD EPYC 9755, Intel Xeon).", "r²SCAN relaxation, 2 runs (144 atoms): 820 to 1,469 s each on 16 vCPUs (Intel Xeon).", "r²SCAN single point, with a search for lower electronic states, in the DFT code, in which at least one calculation stopped for want of memory: 116 s on 16 vCPUs (AMD EPYC).", "PBEsol single point, with a search for lower electronic states, in the DFT code, 4 runs (144 to 432 atoms): 26 to 32 s each on one H100.", "RPBE single point, with a search for lower electronic states, in the DFT code, 4 runs (144 to 432 atoms): 33 to 65 s each on one H100.", "rev-vdW-DF2 stresses of the perfect crystal, for its lattice, in the DFT code (3 atoms): 36 s on 16 vCPUs (Intel Xeon).", "rev-vdW-DF2 single point, with a search for lower electronic states, in the DFT code, 2 runs (81 atoms): 118 to 126 s each on 8 vCPUs (AMD EPYC).", "r²SCAN relaxation (432 atoms): 15 s on one H100.", "rev-vdW-DF2 single point, with a search for lower electronic states, in the DFT code, 2 runs (432 atoms): 35 to 38 s each on one H100."]}